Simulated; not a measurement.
{"formula": "TlAlF4", "space_group": "P4/mmm", "property": "refractive index and optical absorption", "method": {"name": "r²SCAN by independent particles, moved to HSE06's gap, without excitons, local fields, phonons or spin–orbit coupling", "program": "dft", "known_error": "In our tests on 54 crystals with direct gaps over 1.2 eV, it missed the refractive index measured below the gap by 3% on average, while Abbe numbers were about a quarter too high, and absorption near the edge was often only half the measured."}, "notes": ["If p, d or f levels of Tl form a band edge, spin–orbit coupling mixes them, which can shrink the spread between polarisations.", "The onsets share the error of HSE06's gap. In our tests on ten halides of Tl or Pb, HSE06 without spin–orbit coupling missed the measured gap by 0.3 eV on average, either way.", "In our tests on five halides of Tl or Pb, HSE06's gap with the coupling was 0.4 to 1.0 eV narrower than the measured one.", "The remaining notes are on the crystal's structure and ground state.", "A real form can lie above another if it is made at high pressure or temperature. DFT can also misrank two forms, as r²SCAN puts rutile above anatase, and hcp Co above bcc.", "Without spin–orbit coupling, the gap in r²SCAN of a halide of Tl or Pb is typically about 10% too narrow.", "With spin–orbit coupling a gap in r²SCAN is usually too narrow, so it needn't be nearer the real one than the gap without."], "caution": "Some of these results are doubtful; see the notes after them.", "structure": {"cell": {"a": 3.645, "c": 6.317}, "sites": [["Tl", "1a", 0, 0, 0], ["Al", "1d", 0.5, 0.5, 0.5], ["F", "2e", 0, 0.5, 0.5], ["F", "2h", 0.5, 0.5, 0.2195]], "relaxed_in": "r²SCAN", "starting_structure": "a calculated one from the Materials Project"}, "values": {"refractive_index_at_long_wavelengths": 1.67, "electronic_permittivity": 2.79, "refractive_index_at_589_nm": 1.7, "refractive_index_at_589_nm_by_polarisation": {"across c": 1.72, "along c": 1.65}, "birefringence_at_long_wavelengths": 0.058, "birefringence_at_589_nm": 0.067, "abbe_number": 36, "onset_of_direct_absorption_at_1_per_μm_eV": 5.53, "onset_above_band_gap_eV": 0.06, "onset_of_direct_absorption_at_10_per_μm_eV": 5.58, "direct_absorption_at_589_nm_per_μm": 0, "efficiency_of_an_ideal_solar_cell_0.5_μm_thick_by_direct_absorption_percent": 0.0}, "ground_state": {"method": "r²SCAN", "program": "dft", "energy_above_hull_meV_per_atom": 7, "magnetic_order": "none"}, "notes_on_the_results": {"notes": ["Every transition is moved up by 0.68 eV, which makes the least direct gap 5.53 eV, as in HSE06. The band gap in HSE06 is 5.48 eV, and without phonons nothing is absorbed between the two.", "The transition across r²SCAN's least direct gap, at X, is allowed: its Kane energy 2|p|²/m is 4.07 eV, as a mean over polarisations (6.1 across c and 0.00 along c).", "Some polarisation reaches 1 per μm at 5.53 eV, and at 6.65 eV all of them do, a spread of 1.12 eV. By axis, it is first reached at 5.53 eV across c and 6.65 eV along c.", "Up to 13 eV, the mean ε₂, smoothed by 0.1 eV, has a peak of 4.9 at 8.0 eV.", "Spin–orbit coupling, which is left out, narrows the least direct gap by 0.24 eV, and may move the onsets by as much.", "The remaining notes are on the crystal's structure and ground state.", "The crystal lies 7 meV per atom above another structure of this formula, one from the Materials Project in space group C2/c."]}, "run_times": {"this_property": ["HSE06 single point with band energies (6 atoms, 75 k-points, bands at 3 k-points): 6 s on 16 vCPUs (AMD EPYC).", "r²SCAN single point with independent-particle optics (6 atoms, 192 k-points, 48-point k-mesh for the optics, 41 bands, k·p interpolation between the k-points): 19 s on 4 vCPUs (AMD EPYC).", "r²SCAN single point with independent-particle optics (6 atoms, 192 k-points, 1 k-point for the optics, 13 empty bands): 5 s on 4 vCPUs (AMD EPYC).", "Together these used 3.2 vCPU-minutes."]}}